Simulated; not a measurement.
{"film": "amorphous Ga–Zn oxide (Ga:Zn = 1:1)", "defect": "one added F", "series": "Added F atoms in amorphous Ga–Zn oxide (Ga:Zn = 1:1), from site to site", "method": "Plane-wave PAW DFT in our DFT code, at the one k-point (¼, ¼, ¼) and at the film's own fixed lattice. r²SCAN found the structures, with the middle of a smooth cutoff at 330 eV in the searches and then at 540 eV. HSE06, DD-PBE0 and HISS are single points at those structures, at 510 eV. DD-PBE0 has 1/ε∞ = 0.306 of exact exchange, by the film's calculated ε∞, and HISS is a double range-separated hybrid. An even number of electrons was relaxed without spin, and then tested for a lower magnetic state in r²SCAN, but not in the hybrids. \"HSE06, relaxed\" is no single point, but has each structure converged again in HSE06. At each charge DFT relaxed starting structures about the site. Where a first round of those gave a form of the wanted sort, with an even number of electrons, a learned potential proposed more. The lowest form of that sort was taken, which needn't be the lowest in the cell. Where hops were searched, it then settled, step by step, into any lower minimum that it reaches with its charge kept, either over less than 0.2 eV or, if that minimum is no hop away, by a way no higher than its lowest hop. The film wasn't annealed about it. Only the ion F⁻ was searched, between the film's atoms or in the place of an O that it pushes out. The first starts lay within about 3.5 Å of the chosen O, and were followed wherever they relaxed to. A formation energy has the Fermi level at the same method's conduction edge, counts F from ½F₂ at rest, and has Kumagai and Oba's correction for a charge's images. The edges are from a 2×2×2 mesh through Γ. Electrons that spread over more than a quarter of the atoms are the band's, and give no value. Atoms' charges and spins, lengths and harmonic wavenumbers are r²SCAN's, the last with all but the defect's own atoms held. A free energy adds the ideal gases, those atoms' modes and an O₂'s spin states, less the chosen O's three modes for each O of the film that those atoms include or replace, and no other change in the film's vibrations or edges. To see whether the glass itself had relaxed, each of r²SCAN's forms was undone and relaxed, which can miss a gain. A form one hop away wasn't, and may include one. It's the end of a hop that was recorded, and others may end lower. In, Ga and Zn count as bonded to O, F or N within 2.65, 2.35 and 2.5 Å, and to Cl within 0.35 more. Two anions are bonded within 2.1 Å, or 2.3 with Cl. A metal's count of O leaves out an added O₂. Its bond to O is broken or made if it passes that length by 0.15 Å on both sides. Coordinates are in Å from the middle of the defect's anions, or from the O that has most of a lone hole, as are a form's distances to the chosen site and to other forms. The film's change leaves out any atom that is added or taken out, with its bonds.", "film's_making": "The film is modelled by 8 cubic, periodic and stoichiometric cells of 162 atoms, with no surface and no hydrogen of their own. A learned potential cooled each from a melt, at 10 K/ps from 1,900 to 700 K, at no pressure. r²SCAN relaxed the cells to zero pressure, though a cube keeps a shear stress of about 1 GPa, and aged them: it put a vacancy (neutral, and +2) or a proton at each O, or a hydride beside each metal atom, relaxed, undid that and relaxed again, and kept any form that was over 0.04 eV lower with no O–O or metal–metal bond. A wider search can still find lower ones. A sputtered or ALD film isn't made so, and its structure may differ.", "known_errors": "At 30 sites of ten such defects in three compositions, r²SCAN's search was repeated with up to twice the starts and other random shakes. Of their 55 forms, 51 kept their energy within 0.05 eV. The other four differed by 0.3 to 0.5 eV (20 to 35% of r²SCAN's mean gap), two each way, so a search can miss a lower form. In cells four times as large, relaxed again in r²SCAN at the lower cutoff and with no new search, 55 formation energies moved by 0.13 eV, and 39 levels by 0.12 (root mean squares; both about 9% of that gap). Those of charged added O, of two holes and of two trapped electrons moved by up to 0.5. At the same structures, 16 r²SCAN levels differed in VASP by 0.04 eV, and 47 formation energies by 0.08 (root mean squares; 3 and 6% of that gap).", "lab_check": "No energy or level of this defect in an amorphous film was compared with a measurement, so those and their trends with composition are unchecked. In crystals, the enthalpies of making ZnF₂ and GaF₃ from their metals' oxides and F₂, with O₂ given off, were compared with measured ones, at 298 K and with r²SCAN's harmonic modes. HSE06's were 2.5% off (0.05 eV for each F; a root mean square), within our bar of 0.2 eV, r²SCAN's and DD-PBE0's 3%, and HISS's 6%. HSE06's gap of amorphous InGaZnO₄ is 21% under measured ones, and DD-PBE0's and HISS's are 8 to 9% over.", "cell": {"atoms": "Ga36 Zn36 O90", "side_Å": 12.53, "film's_density_g/cm³": 5.17}, "site": "cell 2, site 102, an O that was chosen at random, apart from its cell's others", "cell's_gap_eV": {"r²SCAN": 1.89, "HSE06": 3.14, "DD-PBE0": 4.41, "HISS": 4.07, "HSE06, relaxed": 3.17}, "calculated_static_permittivity_in_the_correction": 10.8, "charges": [{"charge": "−1", "starting_structures": "45", "it_is": "a fluoride ion", "its_anions": [{"atom": "F", "its_metals_(and_how_many_O_each_has)": "Ga at 1.88 Å (3 O), Zn at 2.14 Å (4 O)", "Bader_charge_e": -0.8}], "from_the_chosen_site_Å": 5.11, "film's_change": {"furthest_move": "O by 0.42 Å", "bonds_broken": "1 Zn–O", "bonds_made": "1 Zn–O"}, "atoms_within_3.5_Å_xyz": "F 0.00 0.00 0.00; Ga 0.11 1.69 0.83; Zn 2.12 -0.14 -0.27; O 1.82 1.76 0.13; O -1.39 2.43 0.09; O -1.90 -2.05 -0.16; O 1.74 -1.01 -1.95; O -2.57 0.52 -1.32; O -0.03 1.36 2.60; Ga -2.09 -1.23 -1.76; O 2.51 -0.77 1.55; Ga -1.47 1.96 -1.87; Zn 1.49 0.25 2.95; O 0.27 -2.40 2.28; Ga 0.73 -2.54 -2.22", "its_own_atoms'_wavenumbers_cm⁻¹": [447, 290, 148], "formation_energy_eV": {"r²SCAN": -3.53, "HSE06": -3.56, "DD-PBE0": -4.16, "HISS": -4.18, "HSE06, relaxed": -3.57}, "of_which_the_images'_correction_in_r²SCAN_eV": 0.11, "to_add_for_a_free_energy_eV": {"against": "1 bar of F₂", "100 °C": 0.32, "250 °C": 0.44}}], "note_on_the_runs": "A run of rough relaxations has up to four, with the time of all and the steps of the longest.", "run_times": ["rough r²SCAN relaxations of a search, in our DFT code, 14 runs (162 to 163 atoms): 120 to 2,494 s each on 4 vCPUs (AMD EPYC, Intel Xeon).", "relaxations with a learned potential, and not DFT (163 atoms): 7 s on one shared H100.", "r²SCAN relaxation and single point, in our DFT code, 2 runs (162 to 163 atoms): 175 to 229 s each on 8 vCPUs (AMD EPYC).", "single points in HSE06, DD-PBE0, HISS, with the search for lower states, in our DFT code, 2 runs (162 to 163 atoms): 39 to 49 s each on one H100.", "HSE06 relaxation and single point, in our DFT code, 2 runs (162 to 163 atoms): 22 s each on one H100.", "r²SCAN force constants by finite differences, in our DFT code, 2 runs (162 to 163 atoms): 196 to 312 s each on 8 vCPUs (AMD EPYC, Intel Xeon).", "the molecule F₂ in each method, with its modes, in our DFT code (2 atoms): 326 s on 8 vCPUs (Intel Xeon).", "single points in r²SCAN, HSE06, DD-PBE0, HISS, with the search for lower states, in our DFT code (162 atoms): 104 s on one H100.", "single points in HSE06, with the search for lower states, in our DFT code (162 atoms): 36 s on one H100."]}